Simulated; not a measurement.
{"formula": "Mg2Au3Ga", "space_group": "P-3m1", "property": "orbital make-up of the electronic states", "method": {"name": "r²SCAN, with Löwdin's projections of the states", "program": "our DFT code", "known_error": "In our tests on 61 crystals, our DFT code and VASP agreed within 0.05 eV on a centre and 1 point on a share nine times in ten, but another choice of orbitals often changes a share by 10 to 60% of itself, and typically moves a centre by 0.1 eV, or by 0.3 for an early metal's d and 0.7 for a metal's p."}, "notes": ["Our DFT code projects the states on free atoms' orbitals, made orthogonal by Löwdin's method, and our own script averages over energy, so counts and shares are approximate.", "A shell's centre is the mean energy of the middle 80% of its filled states, over all its element's atoms, and its marks are the means around their 10% and 90% points. Its count includes its share of the bonds, so a formally empty shell has one too.", "Energies are from the Fermi level, and states are counted down to −12 eV, or −17 for Ga 4s and Ga 4p. A shell may have gaps between its marks, so its centre is a mean and needn't be a level. Weight in a distant band can pull a mark far out, and the centre too.", "Densities of states are of both spins, and are converged to about 5%, except beside narrow peaks and in dips. Those at the Fermi level are averaged over about 0.1 eV, so beside a steep edge they take in its tail.", "These states are calculated without spin–orbit coupling, which would split Au 5d."], "caution": "Some of these results are doubtful; see the notes after them.", "values": {"filled_shells": {"Au 5d": {"electrons_per_atom": 9.8, "centre_eV": -5.2, "lower_mark_eV": -6.4, "upper_mark_eV": -3.9}, "Ga 4s": {"electrons_per_atom": 1.5, "centre_eV": -6.58, "lower_mark_eV": -9.6, "upper_mark_eV": -1.2}, "Ga 4p": {"electrons_per_atom": 2.8, "centre_eV": -3.95, "lower_mark_eV": -7.3, "upper_mark_eV": -0.7}}, "states_at_the_fermi_level_per_eV_per_atom": 0.25, "mean_states_per_eV_per_atom_in_ranges_from_the_fermi_level": {"−1.5 to 0 eV": 0.27, "−0.3 to 0 eV": 0.24, "0 to 0.3 eV": 0.26, "0 to 1.5 eV": 0.27}, "shares_at_the_fermi_level_percent": {"Ga 4p": 26, "Au 5d": 12, "Ga 4s": 8, "the rest": 55}, "states_at_the_fermi_level_per_eV_per_atom_of_its_element": {"Au 5d": 0.059, "Ga 4s": 0.12, "Ga 4p": 0.4}}, "structure": {"cell": {"a": 4.586, "c": 11.311}, "sites": [["Mg", "1a", 0, 0, 0], ["Mg", "1b", 0, 0, 0.5], ["Mg", "2d", "1/3", "2/3", 0.1647], ["Au", "2c", 0, 0, 0.2488], ["Au", "2d", "1/3", "2/3", 0.4122], ["Au", "2d", "1/3", "2/3", 0.9134], ["Ga", "2d", "1/3", "2/3", 0.6645]], "relaxed_in": "r²SCAN", "starting_structure": "a calculated one from the Alexandria database"}, "ground_state": {"method": "r²SCAN", "program": "our DFT code", "energy_above_hull_meV_per_atom": 47, "magnetic_order": "none"}, "notes_on_the_results": {"notes": ["Within 1.5 eV of the Fermi level the density of states, per eV and atom and averaged over about 0.1 eV, is highest (0.30) at the upper end of that range. Within 1.5 eV of the Fermi level it is lowest (0.24) at −0.10 eV.", "The rest of the states lies in shells that aren't named, such as most elements' outer s, or in no orbital, as between the atoms. At the Fermi level it is so large that the named shells are a poor description. Most metals' empty p shells aren't projected on, so their neighbours' counts and shares take in part of that weight."]}, "run_times": {"this_property": ["Our DFT code, r²SCAN single point with density of states (12 atoms, 324 k-points, 1,734-point k-mesh for the density of states): 21 s on 16 vCPUs (AMD EPYC)."]}}